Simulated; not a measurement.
{"formula": "UAl3", "space_group": "Pm-3m", "property": "relaxed structure and ground state", "method": {"name": "r²SCAN+D4", "program": "dft", "in_general": "The crystal is relaxed with density functional theory in a plane-wave PAW code, using r²SCAN+D4, with spin. That is r²SCAN, a meta-GGA functional, with the D4 correction for dispersion forces. DFT starts from a learned potential's guess (PET-MAD or PET-OMat) where that lies near the starting structure, and from the starting structure too where the guess goes far. A few collinear magnetic orders are tried wherever a moment survives, and the relaxation keeps the starting symmetry unless such an order lowers it. All this is at 0 K, for perfectly ordered crystals, without zero-point energy, spin–orbit coupling or a Hubbard U. D4 adds an attraction between pairs of atoms, whose strength goes by their elements, their numbers of neighbours and their estimated charges, and a term for triples. For many elements the pairs' strength can change abruptly with the number of neighbours, which put steps of up to 40 meV per atom in the energies of their measured crystals as we scaled the cells. Such steps turned up with Be, Na, Mg, K, Ca, Cr, Mn, Fe, Co, Ni, Rb, Sr, Tc, Ru, Pd, In, Sn, Cs, Ba, Eu, Re, Os, Tl and Pb, though seldom with some of them. Smaller ones, of up to about 7 meV per atom, also turned up with some of the other elements, most often Mo and W.", "caveats": ["The moments on uranium are the spins alone, without the orbital moment, which opposes the spin and is usually as large or larger. The real moments on uranium, and their order, may be quite different, and in many such metals they vanish.", "Spin–orbit coupling, which is left out, splits the 5f bands of uranium, and DFT can miss strong correlation in them, so the real states at the Fermi level may be quite different.", "In our tests, r²SCAN's volumes for metals with moments on uranium ran from 4% too small to 7% too large."]}, "notes": ["A partly filled 5f shell has several states in r²SCAN, and a calculation can end in one that is up to 0.1 eV per atom above the lowest, with another gap and another ranking of the magnetic orders. In our tests, r²SCAN's volumes for metals with moments on uranium ran from 4% too small to 7% too large.", "The moments on uranium are the spins alone, without the orbital moment, which opposes the spin and is usually as large or larger. The real moments on uranium, and their order, may be quite different, and in many such metals they vanish.", "Uranium has no stable isotope, so this crystal is radioactive."], "caution": "Some of these results are doubtful; see the notes after them.", "values": {"volume_Å3_per_atom": 19.48, "density_g_per_cm3": 6.8, "formation_energy_eV_per_atom": -0.265, "band_gap_eV": 0.0, "magnetic_order": "antiferromagnetic", "net_spin_moment_μB_per_formula_unit": 0.0, "largest_atomic_spin_moment_μB": 2.29}, "structure": {"cell": {"a": 4.271}, "sites": [["U", "1a", 0, 0, 0], ["Al", "3c", 0, 0.5, 0.5]], "relaxed_in": "r²SCAN+D4", "starting_structure": "a calculated one from the Materials Project", "before_relaxation": {"space_group": "Pm-3m", "cell": {"a": 4.28}, "sites": [["U", "1a", 0, 0, 0], ["Al", "3c", 0, 0.5, 0.5]]}}, "notes_on_the_results": {"notes": ["Relaxed UAl₃: space group Pm-3m, 4 atoms in the primitive cell, 19.48 Å³ per atom, 6.80 g/cm³", "Neighbours: U has 12 Al at 3.02 Å [cuboctahedron]. Al has 4 U at 3.02 Å and 8 Al at 3.02 Å [cuboctahedron].", "Formation energy: −0.265 eV per atom, from α-U (space group Cmcm) and fcc Al (space group Fm-3m).", "Magnetism: antiferromagnetic, with no net moment. Spins are opposed in all of the U–U pairs at 4.27 Å and in none at 6.04 Å. The spins form alternating (111) layers, 2.5 Å apart. The moments within atomic spheres, whose radii are about 0.4 of each atom's shortest bond and so grow with it, are U ±2.29 μB.", "This is the lowest state found from five collinear starts. On the structure relaxed from parallel spins, rougher runs with fewer k-points give the states these energies in meV per U, by the share of U–U pairs that are opposed: this order (all at 4.27 Å), −158; 2/3 at 4.27 Å, −102; 1/3 at 4.27 Å, −50; parallel, 0. With the full k-points, and relaxed only where that promised a gain, this state lies 153 meV per U below parallel spins. Relaxing this order promised next to no gain, so its structure is the one to which the parallel start relaxed. The list leaves out the state without moments, which lies at +696.", "The fillings of the 5f orbitals in these states weren't compared, so some of the difference between them may not be a coupling of the spins. A test from parallel spins can end in the filling that they have here, and so can't rule that out.", "Band gap (r²SCAN+D4): none, so it is a metal. The density of states at the Fermi level, averaged over about 0.1 eV, is 0.51 per eV per atom. Spin–orbit coupling, which is left out, splits the 5f bands of uranium, and DFT can miss strong correlation in them, so the real states at the Fermi level may be quite different."]}, "run_times": {"this_calculation": ["r²SCAN+D4 single point, 8 runs: from 3 s (4 atoms, 108 k-points, spin-polarised) to 44 s (8 atoms, 8×8×8 k-mesh, spin-polarised) on 4 vCPUs, summing to 1.9 min.", "r²SCAN+D4 relaxation (4 atoms, 500 k-points, spin-polarised, 5 steps): 29 s on 4 vCPUs (Intel Xeon).", "r²SCAN+D4 relaxation (4 atoms, 2,916 k-points, spin-polarised, 4 steps): 10 s on 16 vCPUs (AMD EPYC).", "r²SCAN+D4 single point with band energies (8 atoms, 8×8×8 k-mesh, bands at 68 k-points, spin-polarised): 10 s on 16 vCPUs (Intel Xeon).", "Together these used 15 vCPU-minutes."]}}